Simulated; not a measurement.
{"series": "Ions by the loss of Cp from ZrCpX2, in the gas", "what_changes": "the ligand X", "about": "These values are gathered from the members' own records, and the series may have further members that aren't given here. A pair of members is compared in the methods that have both. The methods disagree on it if two put it in opposite orders, each by more than any stated margin, and it's otherwise too close to tell if one is within that margin. Signs are counted likewise. A percentage is null where the mean size is within the margin. Agreement between methods doesn't show that they're right.", "quantities": [{"quantity": "the threshold at 0 K of dissociative attachment, with the electron on what is lost, in eV", "methods_and_checks": ["A threshold is the least energy that an electron has to bring for the parts at rest, with no barrier or resonance calculated, and a negative one means that the step gives out energy. Single points in PySCF, in a triple-zeta basis with diffuse functions (quadruple zeta for CCSD(T)), on ωB97X-D3(BJ) structures, with a shared spin–orbit shift and, unless the value is vertical, zero-point energy. A member may never have been made. Each ion has the lowest form that any start reached. Other isomers weren't searched for, and may lie lower. Thresholds of attachment aren't checked against measurements."], "members": [{"member": "e⁻ + ZrCpH2 → ZrH2 + Cp⁻ (X = H)", "ωB97M-V": 2.93, "PBE0-D3(BJ)": 2.86, "r²SCAN-D4": 2.77, "B2GP-PLYP-D3(BJ)": 3.02, "CCSD(T)": 3.05}, {"member": "e⁻ + ZrCpMe2 → ZrMe2 + Cp⁻ (X = Me)", "note": "The singlet of ZrMe2 lies too close to its triplet to be sure of its spin.", "ωB97M-V": 2.84, "PBE0-D3(BJ)": 2.71, "r²SCAN-D4": 2.61, "B2GP-PLYP-D3(BJ)": 2.9, "CCSD(T)": 2.94}, {"member": "e⁻ + ZrCpF2 → ZrF2 + Cp⁻ (X = F)", "note": "The singlet of ZrF2 lies too close to its triplet to be sure of its spin.", "ωB97M-V": 2.91, "PBE0-D3(BJ)": 2.85, "r²SCAN-D4": 2.78, "B2GP-PLYP-D3(BJ)": 2.97, "CCSD(T)": 2.95}, {"member": "e⁻ + ZrCpCl2 → ZrCl2 + Cp⁻ (X = Cl)", "ωB97M-V": 3.02, "PBE0-D3(BJ)": 2.97, "r²SCAN-D4": 2.89, "B2GP-PLYP-D3(BJ)": 3.1, "CCSD(T)": 3.1}, {"member": "e⁻ + ZrCpBr2 → ZrBr2 + Cp⁻ (X = Br)", "ωB97M-V": 3.03, "PBE0-D3(BJ)": 3.0, "r²SCAN-D4": 2.9, "B2GP-PLYP-D3(BJ)": 3.12, "CCSD(T)": 3.13}, {"member": "e⁻ + ZrCp(NH2)2 → Zr(NH2)2 + Cp⁻ (X = NH2, amido)", "note": "The methods disagree on the spin of Zr(NH2)2: the triplet is lower in PBE0-D3(BJ) and r²SCAN-D4, by up to 0.05 eV. The relaxed Zr(NH2)2 is taken as the singlet in every method. In ωB97M-V, Zr(NH2)2 is a mixture of spins (⟨S²⟩ is 0.58, against 0.00 for a pure singlet), and no energy is corrected for that.", "ωB97M-V": 2.82, "PBE0-D3(BJ)": 2.8, "r²SCAN-D4": 2.74, "B2GP-PLYP-D3(BJ)": 2.95, "CCSD(T)": 2.88}, {"member": "e⁻ + ZrCp(NMe2)2 → Zr(NMe2)2 + Cp⁻ (X = NMe2, dimethylamido)", "note": "The methods disagree on the spin of Zr(NMe2)2: the triplet is lower in r²SCAN-D4, by up to 0.03 eV. The relaxed Zr(NMe2)2 is taken as the singlet in every method. In ωB97M-V, Zr(NMe2)2 is a mixture of spins (⟨S²⟩ is 0.52, against 0.00 for a pure singlet), and no energy is corrected for that.", "ωB97M-V": 2.72, "PBE0-D3(BJ)": 2.66, "r²SCAN-D4": 2.57, "B2GP-PLYP-D3(BJ)": 2.81}, {"member": "e⁻ + ZrCp(OH)2 → Zr(OH)2 + Cp⁻ (X = OH, hydroxo)", "note": "The methods disagree on the spin of Zr(OH)2: the singlet is lower in ωB97M-V, by up to 0.05 eV. The relaxed Zr(OH)2 is taken as the triplet in every method.", "ωB97M-V": 2.88, "PBE0-D3(BJ)": 2.79, "r²SCAN-D4": 2.73, "B2GP-PLYP-D3(BJ)": 2.91, "CCSD(T)": 2.91}], "agreement": {"margin": 0.05, "all methods": {"on_each_member's_sign": {"agree": 8, "disagree": 0}, "on_each_pair's_order": {"agree": 16, "disagree": 1, "too_close_to_tell": 11}}, "PBE0-D3(BJ) against ωB97M-V": {"on_each_member's_sign": {"agree": 8, "disagree": 0}, "on_each_pair's_order": {"agree": 19, "disagree": 0, "too_close_to_tell": 9}, "mean_difference": -0.0637, "mean_absolute_difference_as_percent_of_the_mean_size": 2.2, "mean_absolute_difference_in_changes_between_members_as_percent_of_their_mean_size": 32.6}, "r²SCAN-D4 against ωB97M-V": {"on_each_member's_sign": {"agree": 8, "disagree": 0}, "on_each_pair's_order": {"agree": 18, "disagree": 0, "too_close_to_tell": 10}, "mean_difference": -0.145, "mean_absolute_difference_as_percent_of_the_mean_size": 5.0, "mean_absolute_difference_in_changes_between_members_as_percent_of_their_mean_size": 36.9}, "B2GP-PLYP-D3(BJ) against ωB97M-V": {"on_each_member's_sign": {"agree": 8, "disagree": 0}, "on_each_pair's_order": {"agree": 20, "disagree": 0, "too_close_to_tell": 8}, "mean_difference": 0.0788, "mean_absolute_difference_as_percent_of_the_mean_size": 2.7, "mean_absolute_difference_in_changes_between_members_as_percent_of_their_mean_size": 27.4}, "CCSD(T) against ωB97M-V": {"on_each_member's_sign": {"agree": 7, "disagree": 0}, "on_each_pair's_order": {"agree": 12, "disagree": 0, "too_close_to_tell": 9}, "mean_difference": 0.0757, "mean_absolute_difference_as_percent_of_the_mean_size": 2.6, "mean_absolute_difference_in_changes_between_members_as_percent_of_their_mean_size": 41.3}}}, {"quantity": "the threshold at 0 K of dissociative ionisation, in eV", "methods_and_checks": ["A threshold is the least energy that an electron has to bring for the parts at rest, with no barrier or resonance calculated, and a negative one means that the step gives out energy. Single points in PySCF, in a triple-zeta basis with diffuse functions (quadruple zeta for CCSD(T)), on ωB97X-D3(BJ) structures, with a shared spin–orbit shift and, unless the value is vertical, zero-point energy. A member may never have been made. Each ion has the lowest form that any start reached. Other isomers weren't searched for, and may lie lower. The check that follows covers only the members that are marked as within it. On 16 measured thresholds of dissociative ionisation (of halomethanes, three hydrides and three carbonyls), ωB97M-V is off by a mean of 0.25 eV (2.1%), which passes the limit of 3% that was set beforehand, as do its trends."], "members": [{"member": "e⁻ + ZrCpH2 → ZrH2⁺ + Cp + 2 e⁻ (X = H)", "ωB97M-V": 11.58, "PBE0-D3(BJ)": 11.62, "r²SCAN-D4": 11.61, "B2GP-PLYP-D3(BJ)": 11.82, "CCSD(T)": 11.83}, {"member": "e⁻ + ZrCpMe2 → ZrMe2⁺ + Cp + 2 e⁻ (X = Me)", "ωB97M-V": 10.74, "PBE0-D3(BJ)": 10.63, "r²SCAN-D4": 10.51, "B2GP-PLYP-D3(BJ)": 10.86, "CCSD(T)": 10.92}, {"member": "e⁻ + ZrCpCl2 → ZrCl2⁺ + Cp + 2 e⁻ (X = Cl)", "ωB97M-V": 12.0, "PBE0-D3(BJ)": 11.93, "r²SCAN-D4": 11.78, "B2GP-PLYP-D3(BJ)": 12.17, "CCSD(T)": 12.17}, {"member": "e⁻ + ZrCpBr2 → ZrBr2⁺ + Cp + 2 e⁻ (X = Br)", "ωB97M-V": 11.96, "PBE0-D3(BJ)": 11.85, "r²SCAN-D4": 11.69, "B2GP-PLYP-D3(BJ)": 12.07, "CCSD(T)": 12.11}, {"member": "e⁻ + ZrCp(NH2)2 → Zr(NH2)2⁺ + Cp + 2 e⁻ (X = NH2, amido)", "ωB97M-V": 10.58, "PBE0-D3(BJ)": 10.46, "r²SCAN-D4": 10.34, "B2GP-PLYP-D3(BJ)": 10.7, "CCSD(T)": 10.74}, {"member": "e⁻ + ZrCp(NMe2)2 → Zr(NMe2)2⁺ + Cp + 2 e⁻ (X = NMe2, dimethylamido)", "ωB97M-V": 9.98, "PBE0-D3(BJ)": 9.8, "r²SCAN-D4": 9.68, "B2GP-PLYP-D3(BJ)": 9.98}, {"member": "e⁻ + ZrCp(OH)2 → Zr(OH)2⁺ + Cp + 2 e⁻ (X = OH, hydroxo)", "ωB97M-V": 10.71, "PBE0-D3(BJ)": 10.64, "r²SCAN-D4": 10.53, "B2GP-PLYP-D3(BJ)": 10.87, "CCSD(T)": 10.88}], "agreement": {"margin": 0.05, "all methods": {"on_each_member's_sign": {"agree": 7, "disagree": 0}, "on_each_pair's_order": {"agree": 19, "disagree": 0, "too_close_to_tell": 2}}, "PBE0-D3(BJ) against ωB97M-V": {"on_each_member's_sign": {"agree": 7, "disagree": 0}, "on_each_pair's_order": {"agree": 19, "disagree": 0, "too_close_to_tell": 2}, "mean_difference": -0.0886, "mean_absolute_difference_as_percent_of_the_mean_size": 0.9, "mean_absolute_difference_in_changes_between_members_as_percent_of_their_mean_size": 8.3}, "r²SCAN-D4 against ωB97M-V": {"on_each_member's_sign": {"agree": 7, "disagree": 0}, "on_each_pair's_order": {"agree": 19, "disagree": 0, "too_close_to_tell": 2}, "mean_difference": -0.201, "mean_absolute_difference_as_percent_of_the_mean_size": 1.9, "mean_absolute_difference_in_changes_between_members_as_percent_of_their_mean_size": 12.3}, "B2GP-PLYP-D3(BJ) against ωB97M-V": {"on_each_member's_sign": {"agree": 7, "disagree": 0}, "on_each_pair's_order": {"agree": 19, "disagree": 0, "too_close_to_tell": 2}, "mean_difference": 0.131, "mean_absolute_difference_as_percent_of_the_mean_size": 1.2, "mean_absolute_difference_in_changes_between_members_as_percent_of_their_mean_size": 9.1}, "CCSD(T) against ωB97M-V": {"on_each_member's_sign": {"agree": 6, "disagree": 0}, "on_each_pair's_order": {"agree": 13, "disagree": 0, "too_close_to_tell": 2}, "mean_difference": 0.18, "mean_absolute_difference_as_percent_of_the_mean_size": 1.6, "mean_absolute_difference_in_changes_between_members_as_percent_of_their_mean_size": 4.8}}}, {"quantity": "the threshold at 0 K of dissociative attachment, with the electron on what remains, in eV", "methods_and_checks": ["A threshold is the least energy that an electron has to bring for the parts at rest, with no barrier or resonance calculated, and a negative one means that the step gives out energy. Single points in PySCF, in a triple-zeta basis with diffuse functions (quadruple zeta for CCSD(T)), on ωB97X-D3(BJ) structures, with a shared spin–orbit shift and, unless the value is vertical, zero-point energy. A member may never have been made. Each ion has the lowest form that any start reached. Other isomers weren't searched for, and may lie lower. Thresholds of attachment aren't checked against measurements."], "members": [{"member": "e⁻ + ZrCpH2 → ZrH2⁻ + Cp (X = H)", "note": "In the reference determinant of B2GP-PLYP-D3(BJ), ZrH2⁻ is a mixture of spins (⟨S²⟩ is 1.32, against 0.75 for a pure doublet), which makes B2GP-PLYP-D3(BJ) less sure.", "ωB97M-V": 4.01, "PBE0-D3(BJ)": 3.98, "r²SCAN-D4": 3.82, "B2GP-PLYP-D3(BJ)": 4.28, "CCSD(T)": 4.0}, {"member": "e⁻ + ZrCpMe2 → ZrMe2⁻ + Cp (X = Me)", "note": "In the reference determinant of B2GP-PLYP-D3(BJ), ZrMe2⁻ is a mixture of spins (⟨S²⟩ is 1.11, against 0.75 for a pure doublet), which makes B2GP-PLYP-D3(BJ) less sure.", "ωB97M-V": 3.91, "PBE0-D3(BJ)": 3.88, "r²SCAN-D4": 3.74, "B2GP-PLYP-D3(BJ)": 4.12, "CCSD(T)": 3.86}, {"member": "e⁻ + ZrCpCl2 → ZrCl2⁻ + Cp (X = Cl)", "ωB97M-V": 3.24, "PBE0-D3(BJ)": 3.44, "r²SCAN-D4": 3.25, "B2GP-PLYP-D3(BJ)": 3.47, "CCSD(T)": 3.33}, {"member": "e⁻ + ZrCpBr2 → ZrBr2⁻ + Cp (X = Br)", "note": "The methods disagree on the spin of ZrBr2⁻: the quartet is lower in PBE0-D3(BJ) and r²SCAN-D4, by up to 0.22 eV. The relaxed ZrBr2⁻ is taken as the doublet in every method.", "ωB97M-V": 3.17, "PBE0-D3(BJ)": 3.39, "r²SCAN-D4": 3.39, "B2GP-PLYP-D3(BJ)": 3.42, "CCSD(T)": 3.28}, {"member": "e⁻ + ZrCp(NH2)2 → Zr(NH2)2⁻ + Cp (X = NH2, amido)", "note": "In the reference determinant of B2GP-PLYP-D3(BJ), Zr(NH2)2⁻ is a mixture of spins (⟨S²⟩ is 0.95, against 0.75 for a pure doublet), which makes B2GP-PLYP-D3(BJ) less sure.", "ωB97M-V": 4.11, "PBE0-D3(BJ)": 4.08, "r²SCAN-D4": 4.02, "B2GP-PLYP-D3(BJ)": 4.28, "CCSD(T)": 4.07}, {"member": "e⁻ + ZrCp(NMe2)2 → Zr(NMe2)2⁻ + Cp (X = NMe2, dimethylamido)", "note": "In the reference determinant of B2GP-PLYP-D3(BJ), Zr(NMe2)2⁻ is a mixture of spins (⟨S²⟩ is 0.98, against 0.75 for a pure doublet), which makes B2GP-PLYP-D3(BJ) less sure.", "ωB97M-V": 4.14, "PBE0-D3(BJ)": 4.08, "r²SCAN-D4": 3.95, "B2GP-PLYP-D3(BJ)": 4.33}, {"member": "e⁻ + ZrCp(OH)2 → Zr(OH)2⁻ + Cp (X = OH, hydroxo)", "ωB97M-V": 4.01, "PBE0-D3(BJ)": 4.07, "r²SCAN-D4": 4.01, "B2GP-PLYP-D3(BJ)": 4.16, "CCSD(T)": 3.99}], "agreement": {"margin": 0.05, "all methods": {"on_each_member's_sign": {"agree": 7, "disagree": 0}, "on_each_pair's_order": {"agree": 13, "disagree": 3, "too_close_to_tell": 5}}, "PBE0-D3(BJ) against ωB97M-V": {"on_each_member's_sign": {"agree": 7, "disagree": 0}, "on_each_pair's_order": {"agree": 16, "disagree": 0, "too_close_to_tell": 5}, "mean_difference": 0.0471, "mean_absolute_difference_as_percent_of_the_mean_size": 2.4, "mean_absolute_difference_in_changes_between_members_as_percent_of_their_mean_size": 29.3}, "r²SCAN-D4 against ωB97M-V": {"on_each_member's_sign": {"agree": 7, "disagree": 0}, "on_each_pair's_order": {"agree": 16, "disagree": 2, "too_close_to_tell": 3}, "mean_difference": -0.0586, "mean_absolute_difference_as_percent_of_the_mean_size": 3.3, "mean_absolute_difference_in_changes_between_members_as_percent_of_their_mean_size": 37.9}, "B2GP-PLYP-D3(BJ) against ωB97M-V": {"on_each_member's_sign": {"agree": 7, "disagree": 0}, "on_each_pair's_order": {"agree": 15, "disagree": 0, "too_close_to_tell": 6}, "mean_difference": 0.21, "mean_absolute_difference_as_percent_of_the_mean_size": 5.5, "mean_absolute_difference_in_changes_between_members_as_percent_of_their_mean_size": 11.8}, "CCSD(T) against ωB97M-V": {"on_each_member's_sign": {"agree": 6, "disagree": 0}, "on_each_pair's_order": {"agree": 13, "disagree": 0, "too_close_to_tell": 2}, "mean_difference": 0.0133, "mean_absolute_difference_as_percent_of_the_mean_size": 1.4, "mean_absolute_difference_in_changes_between_members_as_percent_of_their_mean_size": 16.9}}}]}